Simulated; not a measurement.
{"formula": "Ba2ZrTiO6", "space_group": "Fm-3m", "property": "quasiparticle band gap", "method": {"name": "G₀W₀ from r²SCAN with the DFT code's correction for the incomplete basis, without phonons or spin–orbit coupling, but for the values that name the coupling", "program": "The DFT code, with the basis correction from", "known_error": "In our tests on 28 compounds of Ti, V or Cr, G₀W₀ from r²SCAN with the basis correction and the self-energy's diagonal alone missed 9 measured band gaps by 0.3 eV on average (by 6% in the median) and by 0.9 at worst, and was too wide in 7 and too narrow in 2. It lay from 0.27 eV below to 2.61 eV above the 19 measured optical gaps, which excitons can lower, and differed from them by 32% in the median. Spin–orbit coupling was included in 24 of those tests."}, "notes": ["For the gap with spin–orbit coupling, each band edge is moved as the coupling moves it in r²SCAN.", "Excitons absorb light below this gap: by some tens of meV in a covalent semiconductor, by up to several tenths of an eV in an oxide, and by 1 to 4 eV where molecular ions or separate groups, such as NO₂⁻ or VO₄³⁻, hold them.", "Coordinates of k are in the reciprocal axes of the conventional cell."], "caution": "Some of these results are doubtful; see the notes after them.", "structure": {"cell": {"a": 8.191}, "sites": [["Ba", "8c", 0.25, 0.25, 0.25], ["Zr", "4a", 0, 0, 0], ["Ti", "4b", 0.5, 0.5, 0.5], ["O", "24e", 0.2573, 0, 0]], "relaxed_in": "r²SCAN", "starting_structure": "a calculated one from the Open Quantum Materials Database"}, "values": {"band_gap_eV": 4.04, "gap_type": "direct, or nearly so", "valence_top_at": "Γ", "conduction_bottom_at": "Γ", "least_direct_gap_eV": 4.04, "numerical_error_eV": 0.25, "quasiparticle_weight_at_valence_top": 0.75, "quasiparticle_weight_at_conduction_bottom": 0.77, "gap_between_the_same_states_in_r²SCAN_eV": 2.81, "gap_between_the_same_states_with_bare_exchange_eV": 14.4, "band_gap_with_spin_orbit_eV": 4.03, "least_direct_gap_with_spin_orbit_eV": 4.03}, "measured": ["Measured on Ba2ZrTiO6 (alloy, Pm-3m): band gap 3.3 eV (diffuse reflectance)."], "ground_state": {"method": "r²SCAN", "program": "dft", "energy_above_hull_meV_per_atom": 1, "band_gap_eV": 2.81, "magnetic_order": "none"}, "notes_on_the_results": {"notes": ["Other k-points, in another valley or along a flat band, lie so near an edge in energy that whether the gap is direct is too close to tell. Taken at face value, the valence band is 0.03 eV lower at a point near k = (0.5, 0, 0) than at Γ.", "On 64 k-points, with the screening and the empty bands cut off at 100 eV, G₀W₀'s gap is an unconverged 3.97 eV between the final edge states. Extrapolating the mesh, from 16 and 64 points, changes that by +0.01 eV. The DFT code's own correction for the incomplete basis, taken from two further runs on that finer mesh, one without it and one with it and with the program's own choice of bands and screening cutoff, changes it by +0.07 eV. The numerical error is about ±0.25 eV, mostly from the basis. The basis's share of that error isn't measured for this crystal, but is taken as 40% of the correction, and at least 0.25 eV.", "The compact d levels of Ti converge very slowly with the basis in GW, so where they form a band edge, the gap rests on the DFT code's correction for that basis, and may be off by a few tenths of an eV. Its accuracy isn't established for Ti, where the error may be larger.", "Spin–orbit coupling changes r²SCAN's gap by under 0.02 eV.", "As is usual, this G₀W₀ takes only the self-energy's diagonal, and linearises the quasiparticle equation. The weights Z are from the runs without the basis correction.", "The DFT code gives the quasiparticle levels and their correction for the basis, and our own scripts extrapolate them in k-points and interpolate them onto a denser mesh of k-points."]}, "run_times": {"this_property": ["G₀W₀@r²SCAN quasiparticle energies with their ground state, 2 runs (10 atoms, 352 bands, 100 eV screening cutoff): 11 s (16 k-points) and 26 s (4×4×4 k-mesh) on 4 vCPUs (AMD EPYC).", "r²SCAN single point with band energies (10 atoms, 4×4×4 k-mesh, bands at 4 k-points): 8 s on 4 vCPUs (Intel Xeon).", "G₀W₀@r²SCAN quasiparticle energies without the basis correction, with their ground state (10 atoms, 4×4×4 k-mesh, 352 bands, 100 eV screening cutoff): 32 s on 4 vCPUs (Intel Xeon).", "G₀W₀@r²SCAN quasiparticle energies with the basis correction, with their ground state (10 atoms, 4×4×4 k-mesh, 247 bands, 100 eV screening cutoff): 40 s on 4 vCPUs (Intel Xeon).", "r²SCAN+SOC single point with band energies (10 atoms, 4×4×4 k-mesh, with a search for the band edges over many further k-points): 7 s on 16 vCPUs (AMD EPYC).", "Together these used 9.7 vCPU-minutes."]}}